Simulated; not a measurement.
{"property": "adsorption energy", "adsorbate": "B2H6", "adsorbate_name": "diborane", "adsorbate_formula": "H6B2", "surface": "bare CoSi₂(111), ending in a Si–Co–Si trilayer", "series": ["Adsorption of B2H6 on bare silicides and aluminides, changing the compound"], "definition": "The energy of the slab with one adsorbate, less those of the relaxed clean slab and the free adsorbate, so that a negative one means binding. It has no zero-point, thermal or spin–orbit term.", "method": "Plane-wave PAW DFT, with a dipole correction and Gaussian smearing of 0.2 eV, extrapolated to none. r²SCAN+rVV10 relaxed the slabs at a cutoff of 570 eV with a shifted 3×3 mesh. rev-vdW-DF2 and vdW-DF2 each relaxed the lowest structure and its references again, with no search of its own (so a looser form may be lower in it) and with the slab scaled to its own lattice, at 510 eV (570 for vdW-DF2). The free adsorbate is in a box, at Γ with 0.01 eV of smearing. The DFT code's cutoffs are the middle of a smooth edge, and its single points have its search for lower electronic states. The slab's runs have no spin.", "slab": "The slab was cut from the bulk crystal, with 3 Si–Co–Si trilayers. The lowest is held at the bulk's places. Its cell has 54 Si and 27 Co, and one adsorbate on one side, which is 0.91 per nm².", "search": "The learned potential PET-MAD with D3 and another learned potential proposed poses from 240 starts and 48 further moves. DFT took a few steps in 13 trials, and went on to relax 6. The search was for the whole molecule, and didn't look for its reactions, whose products may lie much lower. Starts were put in contact, so a barrier may lie between the gas and a structure here.", "known_errors": "This sort of face wasn't checked against measurements. On others r²SCAN+rVV10 mostly bound small adsorbates too strongly, with mean errors of 23% for atoms, radicals and CO on bare metals, 31% for other molecules there and 41% on bare conducting compounds. Against the RPA on its own structures, on Cu, Ru, Mo and TiN, r²SCAN+rVV10 bound molecules more strongly by 0.42 eV on average (44%, in 38 cases), and atoms and radicals by 0.45 eV (12%, in 17). rev-vdW-DF2 did so by 21% and 13%. In 70 random cases, two searches that were at least as thorough as this one differed by over 0.05 eV in five (by up to 1.2 eV, or about 50%), and in a sixth only one of them found a minimum with the molecule whole. So a lower structure is missed in a few per cent or more. In 25 cases, 1.3 to 2 times the area moved the energy by 0.02 eV on average (1%), and 0.19 at most. On ten metallic faces two more held layers moved CO's and O's energies by 0.06 eV on average (2%), and by 0.13 at most.", "adsorption_energy_eV": {"r²SCAN+rVV10": -0.24, "rev-vdW-DF2": -0.24, "vdW-DF2": -0.23}, "agreement": "The 3 functionals agree on the sign. They span 0.01 eV, or 4% of r²SCAN+rVV10's value.", "lower_product_from_another_start": {"about": "So in r²SCAN+rVV10 the whole adsorbate is at best metastable. The barrier to this wasn't calculated and may be high, and other products may lie lower.", "binding": "It is split into B2H5 (bonded to the surface's Co and Si) and H (bonded to the surface's Co). Within the adsorbate 1 B–H bond opened.", "energy_from_the_same_zero_eV": {"r²SCAN+rVV10": -1.26, "rev-vdW-DF2": -0.92, "vdW-DF2": 0.1}}, "in_r²SCAN+rVV10": {"geometry": {"about": "A bond here is a distance within 0.4 Å of the sum of two covalent radii, or 0.3 Å with H.", "binding": "No atom of it is within bonding distance of the surface, and it has no ordinary hydrogen bond.", "pair_that_comes_nearest_to_a_bond_ang": {"adsorbate B to surface Si": 3.67}, "height_of_its_lowest_B_over_the_outermost_Si_ang": 3.35, "its_most_changed_bonds_free_and_adsorbed_ang": {"B–H": [[1.313, 1.317], [1.313, 1.316], [1.188, 1.19], [1.313, 1.315]]}, "largest_move_in_the_slab_but_for_H_ang": {"Co": 0.01}, "shortest_distance_to_its_periodic_images_ang": 8.11}, "parts_of_the_energy_eV": {"straining_the_slab": 0.0, "straining_the_adsorbate": 0.0, "joining_the_two_in_those_shapes": -0.24}, "rVV10's_term_within_the_whole_eV": -0.17, "bader_charges_e": {"net_on_the_adsorbate's_atoms": -0.04}, "dipole_of_the_free_adsorbate_debye": 0.0, "work_function_clean_and_covered_eV": [5.33, 5.29], "structure": {"about": "In Å, from the slab's nearest atom, with z along the outward normal.", "cell_ang": [[11.259, 0.0, 0.0], [-5.629, 9.75, 0.0], [0.0, 0.0, 29.0]], "adsorbate": ["B 2.26 -0.33 3.36", "H 1.63 0.68 3.44", "H 1.90 -1.13 4.34", "H 3.45 -0.32 3.29", "B 1.41 -1.86 3.36", "H 2.04 -2.87 3.28", "H 1.78 -1.06 2.38", "H 0.23 -1.87 3.43"], "nearest_atoms_of_the_slab": ["Si 0.00 0.00 0.00", "Si 1.88 -3.26 0.00", "Si 3.76 0.00 0.00", "Co 0.01 -2.17 -0.65", "Co 1.88 1.08 -0.65", "Co 3.76 -2.17 -0.66", "Si 1.89 -1.09 -1.44", "Si -1.87 -3.25 0.01", "Si 1.88 3.25 0.01", "Co 1.88 -5.42 -0.65"]}}, "as_the_other_functionals_relaxed_it": {"rev-vdW-DF2": {"lattice_longer_by_percent": 0.8, "distance_from_its_H_to_Si_ang": 3.1}, "vdW-DF2": {"lattice_longer_by_percent": 3.1, "distance_from_its_H_to_Si_ang": 3.3}}, "orbital_levels_from_the_vacuum_eV": {"about": "An empty level within 1.2 eV of the vacuum is left out.", "r²SCAN+rVV10": {"free_adsorbate": {"highest_filled": -8.14, "lowest_empty": -1.6}}}, "runs_below": "They are those on the slab with its adsorbate, and any that ran out of memory. The references' had like inputs, and are left out with their warnings. The first steps were stopped after six on purpose, which the DFT code can call a failure.", "run_times": ["relaxations with a learned potential, and not DFT (89 atoms): 18 s on one shared H100.", "search for poses with the learned potential PET-MAD-S 1.6.0 and D3 (89 atoms): 975 s on 16 vCPUs (AMD EPYC).", "r²SCAN+rVV10 first steps from several poses in the DFT code, 4 runs (89 atoms): 715 to 1,390 s each on 8 vCPUs (AMD EPYC).", "r²SCAN+rVV10 relaxation, 6 runs (89 atoms): 126 to 1,040 s each on 8 vCPUs (AMD EPYC).", "r²SCAN+rVV10 single point, 4 runs (89 atoms): 361 to 601 s each on 8 vCPUs (AMD EPYC).", "rev-vdW-DF2 relaxation, 2 runs (89 atoms): 257 to 258 s each on 8 vCPUs (AMD EPYC).", "rev-vdW-DF2 single point, 2 runs (89 atoms): 86 to 108 s each on 8 vCPUs (AMD EPYC, Intel Xeon).", "vdW-DF2 relaxation, 2 runs (89 atoms): 636 to 682 s each on 8 vCPUs (AMD EPYC).", "vdW-DF2 single point, 2 runs (89 atoms): 127 to 134 s each on 8 vCPUs (AMD EPYC)."]}